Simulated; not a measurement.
{"material": "amorphous SiO₂/largely crystalline HfO₂ with an oxide layer of 50% Tb and 50% Ti", "family": "dipole layers between amorphous silica and largely crystalline hafnia", "design": {"dopant": "Tb", "codopant": "Ti", "share": 50}, "added_cations_1e14_per_cm2": {"Tb": 3.63, "Ti": 3.63}, "method": "Learned potentials made this structure. NEP89 quenched the two films, and PET-MAD relaxed them, and then, with every mass set to 25 u, melted the middle of the stack at 5000 K, held it at 3200 K for 4.5 ps, cooled it to 1400 K in 9 ps and then to 100 K, and relaxed it. r²SCAN in our DFT code at 500 eV (PAW, Γ point, dipole correction) then relaxed it for up to 12 steps, towards 0.12 eV/Å. Atoms tagged 0 stayed where the potentials put them, and those tagged 2 moved as one body. The undoped stacks' and crystalline oxides' values were calculated beforehand in our DFT code, with the same PAW files. A threshold shift is the vacuum step of a blank, which is the same stack with a layer of HfO₂, less this stack's. The learned potential is poor for open 4f shells, so it melted Y in place of Tb, and only the DFT relaxation tells the two apart. There Tb is trivalent, with its 4f electrons held in the core, so their levels are left out of the gap.", "check_against_measurements": "This method missed its check: for six elements, differences between mean shifts were 0.32 V off, where 0.25 was allowed and predicting no change gives 0.44. That supports a large change's direction, and not its size. The other quantities are unchecked. No measured shift was compared for Tb. Measured with Ti alone, in other stacks: about +0.25 V for 1 nm of its oxide (Maeng et al., Applied Physics Letters 96, 082905, 2010).", "limits": "There is no silicon channel, gate metal or fixed charge, and the layer was put at the interface by hand. The potentials have no explicit long-range electrostatics. PET-MAD's energies favour large dipoles more than r²SCAN's do, so it probably exaggerates differences between layers. The slab's free faces can set its gap. The melt's height is fixed by an assumed volume for each oxide, which the added thickness mostly repeats.", "note": "This is one small glass. Its step scatters from glass to glass by 0.6 to 1.2 V, depending on the layer, so only the mean of many is a prediction. A state's shares are as our DFT code divides it among the atoms, and another division would give other shares.", "caution": "Some of these results are doubtful; see the notes after them.", "zero_of_the_shifts": "The blank only adds HfO₂ to HfO₂, which should shift nothing, yet its vacuum step lies 0.26 ± 0.05 V from that of the stack with no layer, for an unknown cause. So the zero of these shifts is unsure by about that much, and those from the blank were mostly more negative than the measured ones. This layer's mean shift is negative from the blank and positive from the stack with no layer, so the calculation doesn't show which way it moves a threshold.", "threshold_shift_of_all_cells_V": {"mean": -0.234, "standard_error": 0.068, "cells": 128, "mean_from_the_stack_with_no_layer": 0.031}, "r2SCAN": {"vacuum_step_hafnia_less_silica_eV": -2.16, "slab_gap_eV": 0.89, "highest_filled_state_shares": {"O": 0.94, "Si": 0.06, "Hf": 0.0, "Ti": 0.0, "Tb": 0.0}, "lowest_empty_state_shares": {"O": 0.2, "Si": 0.01, "Hf": 0.01, "Ti": 0.77, "Tb": 0.01}, "threshold_shift_V": 0.264, "largest_force_left_eV_per_angstrom": 0.088, "dopants": {"Tb": {"effective_coordination_number": 5.23, "oxygen_bond_angstrom": 2.281, "share_of_its_oxygens_on_Si": 0.45, "share_of_its_oxygens_on_Hf": 0.64}, "Ti": {"effective_coordination_number": 4.22, "oxygen_bond_angstrom": 1.881, "share_of_its_oxygens_on_Si": 0.37, "share_of_its_oxygens_on_Hf": 0.53}}, "Si_O_Si_bridges": 41, "oxygens_on_one_Si": 14, "O_O_bonds": 0}, "structure_from_the_learned_potentials": {"cell_angstrom": [10.5, 10.5, 29.0], "elements": "O O O O Si Si O Si Si Si Si O O Si O O O O Si O O O Si O O O Si Si O Si Si Si Si O O O O Si O O O Si O Si O O O O Si O O O O O O Si Si O Si O O O O O Si O O O O Si O O Hf O O O O O O O O O O O O O O Hf O Hf O Hf O O Hf O O O O O Hf Hf O Hf O O O O O Hf O Hf Hf Hf O Hf O Hf O Hf O O O O O O Hf Hf Hf O Hf O O O Hf Hf Hf O O O O Hf Hf O Ti O O O O O O O Ti O O O O Tb O Ti Ti Tb O Tb Tb O", "tags": "1110011010111111010010010010010001010111011110111000001101001110101001011121111211222112221122121211212122222221122212121212111222121121211211121111111111111111111111", "positions_angstrom": [[1.344, 3.409, 10.797], [3.53, 4.81, 12.689], [2.92, 2.141, 12.585], [1.158, 9.436, 7.324], [10.282, 9.322, 8.13], [6.45, 0.784, 13.252], [9.52, 2.86, 12.365], [3.871, 9.848, 6.638], [3.077, 3.503, 13.533], [7.702, 5.45, 6.59], [4.326, 0.029, 9.488], [0.8, 0.842, 11.638], [1.58, 5.924, 11.159], [7.721, 5.98, 15.044], [7.291, 5.455, 13.548], [4.021, 3.166, 14.801], [6.388, 6.367, 6.39], [9.006, 2.881, 15.976], [8.786, 3.986, 8.983], [4.925, 8.612, 6.468], [10.194, 4.72, 9.408], [4.45, 1.598, 8.96], [5.206, 7.167, 7.151], [8.841, 0.946, 10.695], [5.641, 7.363, 8.716], [8.546, 9.056, 5.55], [6.898, 6.585, 12.402], [4.771, 2.083, 7.446], [7.656, 3.997, 5.855], [1.218, 4.827, 9.986], [1.164, 9.407, 5.712], [3.706, 4.853, 8.046], [9.131, 0.048, 5.953], [4.808, 4.951, 9.249], [3.899, 6.18, 7.111], [8.017, 3.432, 10.295], [9.299, 10.493, 7.583], [8.301, 2.318, 11.415], [6.125, 0.721, 17.757], [6.611, 1.012, 14.853], [9.624, 7.906, 7.67], [10.128, 0.011, 10.911], [4.005, 6.805, 10.947], [5.638, 7.754, 14.632], [5.688, 9.9, 9.936], [0.422, 7.996, 5.304], [3.315, 0.128, 10.832], [6.501, 6.067, 10.952], [5.233, 6.363, 9.954], [3.931, 3.467, 7.215], [6.352, 2.299, 7.314], [4.395, 0.877, 6.403], [0.125, 0.099, 5.247], [2.744, 9.601, 5.454], [1.44, 3.664, 13.792], [3.395, 0.551, 12.358], [9.46, 7.758, 6.034], [2.69, 7.215, 13.351], [7.792, 2.586, 6.661], [8.871, 6.288, 5.814], [7.012, 2.006, 12.339], [7.324, 9.972, 12.844], [7.19, 7.567, 15.114], [8.246, 1.367, 5.671], [8.534, 8.94, 12.963], [8.867, 2.793, 7.872], [2.49, 10.169, 13.4], [2.251, 5.004, 8.745], [7.91, 5.144, 8.195], [2.941, 6.253, 12.067], [3.472, 9.816, 8.226], [0.011, 9.561, 9.7], [9.952, 4.294, 19.632], [0.11, 0.858, 14.408], [1.542, 9.5, 23.75], [4.816, 9.049, 15.084], [0.513, 9.39, 19.807], [0.76, 7.901, 17.79], [5.748, 5.935, 19.757], [6.784, 6.002, 23.753], [8.472, 9.407, 19.973], [3.266, 2.511, 20.094], [1.856, 7.75, 21.934], [9.6, 9.505, 23.701], [9.596, 6.009, 23.708], [3.671, 1.433, 17.851], [0.623, 4.538, 17.91], [5.637, 0.752, 23.322], [4.387, 4.259, 21.74], [8.229, 6.005, 22.231], [8.674, 0.963, 18.159], [4.728, 7.74, 19.602], [4.387, 0.752, 21.736], [7.112, 4.254, 21.938], [7.239, 5.88, 18.361], [7.111, 0.753, 21.937], [3.252, 5.926, 20.083], [4.343, 6.012, 23.699], [8.469, 6.034, 20.116], [6.293, 7.789, 18.124], [5.641, 4.254, 23.325], [4.601, 0.841, 19.589], [7.111, 7.754, 21.94], [4.561, 4.173, 19.67], [1.86, 0.752, 21.933], [9.639, 0.754, 21.747], [9.598, 2.503, 23.702], [6.786, 9.504, 23.753], [1.857, 4.256, 21.928], [2.975, 9.501, 22.217], [4.344, 9.505, 23.69], [10.092, 0.758, 19.628], [2.869, 7.78, 15.354], [0.394, 0.752, 23.328], [9.638, 4.256, 21.748], [5.636, 7.753, 23.326], [0.575, 2.562, 19.581], [0.395, 4.252, 23.329], [1.185, 0.599, 18.228], [0.392, 7.751, 23.332], [3.274, 4.31, 18.061], [1.541, 5.998, 23.752], [3.181, 9.634, 19.848], [1.541, 2.506, 23.745], [5.881, 4.049, 18.024], [0.584, 6.087, 19.854], [7.341, 2.52, 18.528], [2.977, 6.003, 22.22], [8.227, 9.504, 22.23], [4.344, 2.504, 23.69], [9.894, 7.692, 19.627], [6.785, 2.503, 23.749], [9.231, 9.056, 14.41], [5.702, 9.593, 19.798], [8.229, 2.503, 22.228], [9.772, 7.944, 16.22], [2.976, 2.505, 22.215], [5.867, 2.412, 19.911], [8.569, 2.503, 20.151], [9.639, 7.75, 21.747], [2.846, 9.589, 16.645], [2.031, 6.01, 18.344], [7.25, 9.578, 18.387], [4.386, 7.752, 21.738], [0.812, 2.597, 12.273], [6.905, 5.306, 16.24], [0.969, 8.551, 15.113], [5.711, 7.505, 13.03], [4.869, 0.567, 13.047], [8.228, 7.517, 12.316], [9.33, 6.096, 15.311], [2.26, 6.072, 16.204], [0.673, 9.877, 13.767], [4.681, 6.608, 15.28], [8.597, 9.399, 16.832], [3.358, 7.621, 18.16], [9.896, 9.442, 12.159], [0.202, 4.055, 15.798], [8.875, 7.092, 17.9], [2.027, 2.418, 18.14], [2.01, 9.406, 18.343], [4.596, 4.683, 16.256], [8.45, 4.209, 18.298], [8.736, 0.874, 15.697], [4.46, 0.577, 15.953], [1.666, 2.565, 16.473]]}, "structure_after_r2SCAN": {"cell_angstrom": [10.5, 10.5, 29.0], "elements": "O O O O Si Si O Si Si Si Si O O Si O O O O Si O O O Si O O O Si Si O Si Si Si Si O O O O Si O O O Si O Si O O O O Si O O O O O O Si Si O Si O O O O O Si O O O O Si O O Hf O O O O O O O O O O O O O O Hf O Hf O Hf O O Hf O O O O O Hf Hf O Hf O O O O O Hf O Hf Hf Hf O Hf O Hf O Hf O O O O O O Hf Hf Hf O Hf O O O Hf Hf Hf O O O O Hf Hf O Ti O O O O O O O Ti O O O O Tb O Ti Ti Tb O Tb Tb O", "tags": "1110011010111111010010010010010001010111011110111000001101001110101001011121111211222112221122121211212122222221122212121212111222121121211211121111111111111111111111", "positions_angstrom": [[1.319, 3.267, 10.604], [3.628, 4.725, 12.631], [3.011, 2.084, 12.336], [1.158, 9.436, 7.324], [10.282, 9.322, 8.13], [6.499, 0.626, 13.088], [9.585, 2.777, 12.365], [3.871, 9.848, 6.638], [3.155, 3.366, 13.357], [7.702, 5.45, 6.59], [4.38, 0.004, 9.468], [0.864, 0.694, 11.708], [1.598, 5.771, 11.188], [7.74, 5.763, 14.852], [7.308, 5.275, 13.355], [4.054, 2.904, 14.614], [6.388, 6.367, 6.39], [8.909, 2.642, 15.883], [8.786, 3.986, 8.983], [4.925, 8.612, 6.468], [10.18, 4.74, 9.405], [4.45, 1.598, 8.96], [5.206, 7.167, 7.151], [8.954, 0.922, 10.654], [5.641, 7.363, 8.716], [8.546, 9.056, 5.55], [6.961, 6.462, 12.267], [4.771, 2.083, 7.446], [7.656, 3.997, 5.855], [1.211, 4.769, 9.946], [1.164, 9.407, 5.712], [3.706, 4.853, 8.046], [9.131, 0.048, 5.953], [4.829, 4.91, 9.215], [3.899, 6.18, 7.111], [8.062, 3.411, 10.31], [9.299, 10.493, 7.583], [8.366, 2.267, 11.388], [6.181, 0.532, 17.607], [6.613, 0.772, 14.7], [9.624, 7.906, 7.67], [10.187, -0.065, 10.897], [4.019, 6.732, 10.892], [5.681, 7.589, 14.504], [5.725, 9.95, 9.986], [0.422, 7.996, 5.304], [3.264, -0.012, 10.754], [6.549, 5.974, 10.823], [5.252, 6.323, 9.903], [3.931, 3.467, 7.215], [6.352, 2.299, 7.314], [4.395, 0.877, 6.403], [0.125, 0.099, 5.247], [2.744, 9.601, 5.454], [1.519, 3.522, 13.621], [3.433, 0.472, 12.24], [9.46, 7.758, 6.034], [2.75, 7.136, 13.27], [7.792, 2.586, 6.661], [8.871, 6.288, 5.814], [7.078, 1.904, 12.281], [7.379, 9.836, 12.647], [7.237, 7.357, 14.985], [8.246, 1.367, 5.671], [8.574, 8.801, 12.839], [8.867, 2.793, 7.872], [2.613, 10.24, 13.473], [2.251, 5.004, 8.745], [7.91, 5.144, 8.195], [2.991, 6.157, 12.016], [3.472, 9.816, 8.226], [0.083, 9.512, 9.685], [9.963, 4.105, 19.363], [0.15, 0.666, 14.42], [1.577, 9.278, 23.479], [4.86, 8.872, 14.974], [0.523, 9.176, 19.531], [0.805, 7.656, 17.542], [5.755, 5.713, 19.498], [6.819, 5.78, 23.482], [8.491, 9.183, 19.748], [3.3, 2.261, 19.825], [1.891, 7.528, 21.662], [9.634, 9.283, 23.429], [9.631, 5.787, 23.436], [3.715, 1.199, 17.57], [0.546, 4.433, 17.619], [5.672, 0.53, 23.05], [4.422, 4.037, 21.469], [8.264, 5.783, 21.96], [8.714, 0.737, 17.927], [4.728, 7.514, 19.306], [4.421, 0.53, 21.464], [7.147, 4.032, 21.666], [7.249, 5.668, 18.106], [7.146, 0.531, 21.666], [3.276, 5.764, 19.804], [4.377, 5.79, 23.427], [8.488, 5.834, 19.861], [6.316, 7.58, 17.886], [5.676, 4.032, 23.054], [4.668, 0.626, 19.306], [7.146, 7.532, 21.668], [4.586, 3.949, 19.41], [1.895, 0.53, 21.662], [9.674, 0.532, 21.476], [9.633, 2.281, 23.431], [6.82, 9.282, 23.482], [1.892, 4.034, 21.656], [3.009, 9.279, 21.946], [4.378, 9.283, 23.419], [10.118, 0.574, 19.375], [2.918, 7.58, 15.308], [0.429, 0.53, 23.057], [9.673, 4.034, 21.477], [5.671, 7.531, 23.054], [0.614, 2.389, 19.286], [0.43, 4.031, 23.057], [1.204, 0.397, 17.995], [0.427, 7.529, 23.06], [3.24, 4.065, 17.861], [1.576, 5.776, 23.48], [3.21, 9.369, 19.564], [1.576, 2.284, 23.473], [5.867, 3.815, 17.778], [0.609, 5.881, 19.632], [7.366, 2.307, 18.257], [3.012, 5.782, 21.948], [8.262, 9.282, 21.958], [4.379, 2.282, 23.418], [9.904, 7.467, 19.359], [6.82, 2.281, 23.478], [9.194, 8.926, 14.31], [5.71, 9.357, 19.583], [8.264, 2.281, 21.956], [9.792, 7.707, 15.984], [3.011, 2.283, 21.944], [5.896, 2.21, 19.674], [8.615, 2.268, 19.882], [9.674, 7.528, 21.476], [2.77, 9.426, 16.406], [2.028, 5.783, 18.085], [7.253, 9.373, 18.185], [4.421, 7.53, 21.466], [0.872, 2.517, 12.129], [6.918, 5.079, 16.03], [0.988, 8.324, 14.88], [5.788, 7.392, 12.902], [4.91, 0.467, 12.908], [8.312, 7.363, 12.209], [9.353, 5.857, 15.076], [2.328, 5.775, 15.969], [0.772, 9.772, 13.672], [4.727, 6.433, 15.114], [8.676, 9.132, 16.729], [3.419, 7.369, 17.768], [9.947, 9.327, 12.092], [0.122, 3.803, 15.563], [8.915, 6.809, 17.64], [2.098, 2.17, 17.908], [1.99, 9.202, 18.114], [4.566, 4.484, 16.046], [8.437, 4.007, 18.084], [8.698, 0.596, 15.555], [4.282, 0.447, 15.513], [1.701, 2.395, 16.252]]}, "notes_on_the_results": {"known_limit": "Where our DFT code holds a lanthanide's 4f shell in the core, it uses pslibrary's PAW files with an added f projector. That projector was set by agreement with VASP, so a repeat in VASP isn't wholly independent. "}, "run_times": ["melt and quench of 2 cells with the learned potential PET-MAD, 64 runs (166 atoms): 2,041 to 7,983 s each on 4 vCPUs (AMD EPYC, Intel Xeon).", "r²SCAN relaxation in our DFT code, 128 runs (166 atoms): 125 to 1,268 s each on 16 vCPUs (AMD EPYC, Intel Xeon).", "HSE06 single point in our DFT code, 4 runs (166 atoms): 578 to 921 s each on 16 vCPUs (AMD EPYC, Intel Xeon)."]}